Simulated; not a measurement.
{"formula": "RbAuNpTe3", "space_group": "Cmcm", "property": "effective masses", "method": {"name": "r²SCAN+rVV10 without spin–orbit coupling or phonons, as the bare bands' conductivity masses, averaged over each edge's carriers at 300 K", "program": "The DFT code and BoltzTraP2 26.3.1", "known_error": "We have no test on magnets or on bands as narrow as its electrons', whose masses depend strongly on the functional, and whose real carriers often hop as small polarons."}, "notes": ["A carrier's mass is the harmonic mean over directions.", "The distance to the next band is the least at one k-point, among the states within 0.1 eV of the edge.", "The masses are averaged over magnetic domains.", "The moments are held in their order, which a real crystal may have lost at 300 K. Another order, even of nearly the same energy, can halve or double a heavy mass.", "Values are capped at 50 mₑ. A heavier mass is only rough, and the interpolation's noise can make it far too light.", "In reality an actinide's 5f bands are much changed by spin–orbit coupling and by correlation, which are left out, so the figures for any edge that is made of them are only a rough guide.", "The remaining notes are on the crystal's structure and ground state.", "A partly filled 5f shell has several states in r²SCAN, and a calculation can end in one that is up to 0.1 eV per atom above the lowest, with another gap and another ranking of the magnetic orders.", "The ground state's moments on neptunium are the spins alone, without the orbital moments that spin–orbit coupling brings. The real moments on neptunium, and their order, may be quite different, or they may vanish.", "With moments on an open 5f shell, the gap in r²SCAN+rVV10 was typically one to two thirds of HSE06's in our tests, both without spin–orbit coupling, which may narrow them.", "r²SCAN+rVV10 can choose the wrong magnetic order, or give one to a crystal that really has none."], "caution": "Some of these results are doubtful; see the notes after them.", "structure": {"cell": {"a": 4.402, "b": 15.901, "c": 11.378}, "sites": [["Rb", "4c", 0, 0.2467, 0.25], ["Au", "4c", 0, 0.5382, 0.25], ["Np", "4a", 0, 0, 0], ["Te", "4c", 0, 0.9305, 0.25], ["Te", "8f", 0, 0.3686, 0.5478]], "relaxed_in": "r²SCAN+rVV10", "starting_structure": "a calculated one from the Open Quantum Materials Database"}, "values": {"electron_mass_mₑ": 4.4, "electron_masses_by_direction_mₑ": {"along a": 2.5, "along c": 5.7, "along b": 9.2}, "electron_density_of_states_mass_mₑ": 7.6, "effective_density_of_conduction_states_at_300_K_per_cm3": 5.3e+20, "distance_to_the_next_conduction_band_of_its_spin_eV": 0.0, "hole_mass_mₑ": 1.3, "hole_masses_by_direction_mₑ": {"along a": 0.52, "along c": 2.7, "along b": "over 50"}, "hole_density_of_states_mass_mₑ": 3.6, "effective_density_of_valence_states_at_300_K_per_cm3": 1.7e+20, "distance_to_the_next_valence_band_of_its_spin_eV": 0.0}, "ground_state": {"method": "r²SCAN+rVV10", "program": "dft", "energy_above_hull_meV_per_atom": 0, "magnetic_order": "antiferromagnetic", "kind_of_order_is_decided_in_this_method": false}, "notes_on_the_results": {"notes": ["Holes: 0.52 mₑ along a, 2.72 along c and 100 along b, with a harmonic mean of 1.30. Their density-of-states mass, with all bands and valleys, is 3.62 mₑ. At the edge's own wavevector, the next band of its spin lies 0.26 eV lower. Among the states within 0.1 eV of the edge, that vertical distance falls to zero.", "The magnetic cell is twice as large as the crystal's primitive cell. That folds the bands, so the next band can be the same one, brought from another wavevector.", "A check of the slopes at some points suggests that the interpolation makes the electrons about 8% too light.", "The remaining notes are on the crystal's structure and ground state.", "The magnetic order is undecided, since the states that were compared may fill their orbitals differently.", "An earlier run with moments ended about 34 meV per atom below the ground state that is given, in a state of the electrons that the final runs didn't find again. So the crystal's energy is probably too high by about that, and the differences between its magnetic orders are in doubt.", "The ground state's band edges weren't searched for again with spin–orbit coupling, so its gap with that may be too wide."]}, "run_times": {"this_property": ["r²SCAN+rVV10 single point with band energies, 7 runs (24 atoms, 60 k-points, spin-polarised): from 21 min (bands at 1 k-point) to 42 min (bands at 320 k-points) on 16 vCPUs (Intel Xeon), summing to 3.7 h.", "BoltzTraP2, band interpolation and Boltzmann transport (24 atoms, 24 bands, 603 irreducible k-points): 14 s on 4 vCPUs (AMD EPYC).", "Together these used 59 vCPU-hours."]}}